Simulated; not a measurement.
{"formula": "Ca3Al2Ge4", "space_group": "C2/m", "property": "plasma frequency and Fermi velocity", "method": {"name": "r²SCAN", "program": "The DFT code and BoltzTraP2 26.3.1", "known_error": "In our tests on 28 metals, its plasma frequencies missed the measured ones by 13% in the median and were mostly too high, most of all in the magnets Fe and FeSn, at 1.7 and 2.6 times the measured."}, "notes": ["BoltzTraP2 interpolated the bands from 783 irreducible k-points. The sums over the Fermi surface are at 300 K, without spin–orbit coupling. The plasma frequency is Drude's, unscreened. All electrons are taken to have one mean free path λ, which isn't calculated. Correlations that make electrons heavier are left out."], "structure": {"cell": {"a": 15.934, "b": 4.064, "c": 7.01, "beta": 112.8}, "sites": [["Ca", "2a", 0, 0, 0], ["Ca", "4i", 0.1421, 0, 0.5656], ["Al", "4i", 0.3244, 0, 0.0372], ["Ge", "4i", 0.2045, 0, 0.2023], ["Ge", "4i", 0.4901, 0, 0.3202]], "relaxed_in": "r²SCAN", "starting_structure": "a calculated one from the Alexandria database"}, "values": {"plasma_frequency_eV": 3.18, "rms_fermi_velocity_1e5_m_per_s": 5.1, "resistivity_times_mean_free_path_1e-16_ohm_m2": 25.8, "lowest_plasma_frequency_eV": 2.33, "highest_plasma_frequency_eV": 4.1, "resistivity_times_mean_free_path_along_best_axis_1e-16_ohm_m2": 15.6, "resistivity_times_mean_free_path_along_worst_axis_1e-16_ohm_m2": 45.2}, "ground_state": {"method": "r²SCAN", "program": "dft", "energy_above_hull_meV_per_atom": 63, "magnetic_order": "none"}, "notes_on_the_results": {"notes": ["The plasma frequency is 4.10 eV along b, 2.84 at 5° from the normal to the bc plane and 2.33 at 5° from c, with a root mean square of 3.18. On their own k-mesh, these sums have 0.35 states per eV and atom at the Fermi level.", "The resistivity times λ is 15.6 × 10⁻¹⁶ Ω m² along b, 33.3 at 7° from the normal to the bc plane and 45.2 at 7° from c, with a harmonic mean of 25.8.", "The remaining notes are on the crystal's structure and ground state.", "Another structure of this formula, one built by analogy with a form of Sr₃Al₂Ge₄, in space group C2/m too but with its atoms arranged differently, lies 35 meV per atom below the crystal."]}, "run_times": {"this_property": ["r²SCAN single point with band energies, 5 runs (9 atoms, 240 k-points): from 11 s (bands at 112 k-points) to 18 s (bands at 783 k-points) on 16 vCPUs (AMD EPYC), summing to 64 s.", "BoltzTraP2, band interpolation and Boltzmann transport, 3 runs (9 atoms, 5 bands): from 3 s (112 irreducible k-points) to 4 s (783 irreducible k-points) on 4 vCPUs (AMD EPYC), summing to 11 s.", "Together these used 18 vCPU-minutes."]}}